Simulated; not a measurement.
{"formula": "EuAuCd", "space_group": "Pnma", "property": "Bader charges", "method": {"name": "r²SCAN, with Bader's analysis of the density", "program": "our DFT code", "known_error": "In our tests on over 100 crystals, our DFT code's and VASP's mean charges of an element differed by 0.01 e in the median, and by about 0.3 e at most, in perchlorates, where our DFT code's match a calculation with all the electrons."}, "notes": ["A Bader charge is not an oxidation state: in a salt it's usually smaller, and in an alloy it also counts how the atoms share the space.", "Our own script averages the atoms' charges, and gives any maximum of the density on a bond between two like atoms of a non-metal or metalloid to those atoms.", "Electrons between the atoms, as in an electride, count as an atom's unless the density has a maximum there.", "The values leave out spin–orbit coupling.", "The remaining notes are on the crystal's structure and ground state.", "r²SCAN puts Eu's filled 4f levels too high, which narrows the gap of a compound of divalent Eu or closes it, and its volume can be 5% too small.", "r²SCAN can choose the wrong magnetic order in a metal."], "caution": "The crystal's structure or ground state is in some doubt; see the notes after the results.", "structure": {"cell": {"a": 7.513, "b": 4.481, "c": 8.839}, "sites": [["Eu", "4c", 0.0408, 0.25, 0.1832], ["Au", "4c", 0.2554, 0.25, 0.8741], ["Cd", "4c", 0.1425, 0.25, 0.5604]], "relaxed_in": "r²SCAN", "starting_structure": "a measured one from the Crystallography Open Database"}, "values": {"mean_charges_e": {"Eu": 1.32, "Au": -1.27, "Cd": -0.06}, "mean_basin_volumes_Å3": {"Eu": 21.1, "Au": 29.9, "Cd": 23.4}}, "ground_state": {"method": "r²SCAN", "program": "our DFT code", "energy_above_hull_meV_per_atom": 0, "magnetic_order": "antiferromagnetic"}, "notes_on_the_results": {"notes": ["The remaining notes are on the crystal's structure and ground state.", "Spin–orbit coupling takes the ground state's density of states at the Fermi level from 0.70 to 0.87 per eV per atom. So large a change may come from a sharp peak, and is then unreliable."]}, "run_times": {"this_property": ["Our DFT code, r²SCAN single point with Bader charges (24 atoms, 160 k-points, spin-polarised): 3.0 min on 16 vCPUs (AMD EPYC)."]}}